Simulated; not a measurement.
{"formula": "RbMnI2Cl", "space_group": "P4/mmm", "property": "relaxed structure and formation energy", "method": {"name": "r²SCAN+U+rVV10 (U = 1.7 eV on Mn)", "program": "our DFT code", "known_error": "On oxides and halides with a U in our tests, it missed measured formation enthalpies by 0.03 eV per atom and volumes by 2% on average. Its competing phases and elements may have used any of our builds. Put on one zero, their energies agreed within 0.13 meV per atom in nine of ten, but about one magnetic run in fifty ended in another state."}, "notes": ["A learned potential took the relaxation's first steps, and DFT finished it. No distortion of lower symmetry was looked for, except any that an order of spins or orbitals brings, so the crystal may be unstable against one.", "The values with spin–orbit coupling rest on a further run, with no atom moved and the spins started along c. All the others leave it out. In our tests on six compounds, our DFT code and VASP differed by 0.01 eV per atom on average in the coupling's effect on the formation energy.", "The hull is built from a list of measured and predicted phases of these elements, in the same method. Most of those were relaxed by a learned potential and then loosely by DFT, which in a few left the potential's cell as it was.", "The energies of the metals with a U, and of O₂, F₂ and Cl₂, each have a shift that is fitted to measured formation enthalpies.", "The formation energy is relative to bcc Rb, Mn's fitted energy, solid I₂ and Cl₂'s fitted energy.", "Our list of phases has no other structure of this formula, so none was compared.", "Its gap is called direct or indirect in the zone of the magnetic cell, which is twice as large as the crystal's primitive cell and folds its bands.", "In our tests on five chlorides and bromides, the gap in r²SCAN with a U was up to 1.5 eV too narrow.", "With spin–orbit coupling a gap in r²SCAN+U+rVV10 is usually too narrow, so it needn't be nearer the real one than the gap without.", "r²SCAN+U+rVV10 can choose the wrong magnetic order, or give one to a crystal that really has none."], "structure": {"cell": {"a": 5.866, "c": 4.931}, "sites": [["Rb", "1a", 0, 0, 0], ["Mn", "1d", 0.5, 0.5, 0.5], ["I", "2e", 0, 0.5, 0.5], ["Cl", "1c", 0.5, 0.5, 0]], "relaxed_in": "r²SCAN+U+rVV10 (U = 1.7 eV on Mn)", "before_relaxation": {"source": "a calculated one from the Alexandria database", "space_group": "P4/mmm", "cell": {"a": 5.932, "c": 4.967}, "sites": [["Rb", "1a", 0, 0, 0], ["Mn", "1d", 0.5, 0.5, 0.5], ["I", "2e", 0, 0.5, 0.5], ["Cl", "1c", 0.5, 0.5, 0]]}}, "values": {"formation_energy_eV_per_atom": -1.404, "energy_above_hull_meV_per_atom": 39, "band_gap_eV": 2.8, "gap_is_direct": true, "least_direct_gap_eV": 2.8, "density_g_per_cm3": 4.2, "volume_Å3_per_atom": 33.94, "magnetic_order": "antiferromagnetic", "kind_of_order_is_decided_in_this_method": true, "net_moment_μB_per_formula_unit": 0.0, "formation_energy_with_spin_orbit_eV_per_atom": -1.392, "band_gap_with_spin_orbit_eV": 2.67, "dimensions_of_bonding": 3, "is_polar": false, "nearest_neighbours_Å": {"Mn–Cl": 2.47, "Mn–I": 2.93, "Rb–I": 3.83}, "neighbours": {"Rb": "8 I at 3.83 Å [RbI₈ cube]", "Mn": "2 Cl at 2.47 Å (180° apart) and 4 I at 2.93 Å [MnCl₂I₄ octahedron]", "I": "2 Mn at 2.93 Å (180° apart) and 4 Rb at 3.83 Å", "Cl": "2 Mn at 2.47 Å (180° apart)"}, "shortest_distances_of_other_pairs_Å": {"Rb–Cl": 4.15}, "lowest_mixture_of_other_formulas": [{"formula": "Rb2MnI4", "space_group": "P2_1", "share_of_atoms": 0.467, "formation_energy_eV_per_atom": -1.347, "structure_is_by_analogy": true}, {"formula": "RbMnCl3", "space_group": "P6_3/mmc", "share_of_atoms": 0.333, "formation_energy_eV_per_atom": -1.933, "structure_is_from": "the Materials Project"}, {"formula": "MnI2", "space_group": "P-3m1", "share_of_atoms": 0.2, "formation_energy_eV_per_atom": -0.848, "structure_is_from": "the Materials Project"}], "energy_above_that_mixture_meV_per_atom": 39}, "notes_on_the_results": {"notes": ["Through its 4 I and 2 Cl, Mn shares corners with 6 Mn (Mn–Cl/I–Mn 180°). That count leaves out Rb.", "Occupations of the d shells' natural orbitals, out of 1 for each spin, with U = 1.7 eV on Mn: Mn, majority 1.00 × 3, 0.99 × 2 and minority 0.11, 0.10, 0.03 × 2, 0.02."]}, "run_times": {"relaxation_and_ground_state": ["The learned potential PET-OMat, first guess at the structure, which DFT may not use (5 atoms): 7 s on 4 vCPUs (Intel Xeon).", "Our DFT code, r²SCAN+U+rVV10 single point, 12 runs (spin-polarised): from 9 s (5 atoms, 48 k-points) to 23 s (10 atoms, 5×5×5 k-mesh) on 4 vCPUs (Intel Xeon), summing to 2.6 min.", "Our DFT code, r²SCAN+U+rVV10 relaxation (5 atoms, 48 k-points, spin-polarised, 4 steps): 14 s on 4 vCPUs (Intel Xeon).", "Our DFT code, r²SCAN+U+rVV10 single point with band energies, 2 runs (10 atoms, 5×5×5 k-mesh, spin-polarised): 7 s (bands at 3 k-points) and 11 s (bands at 37 k-points) on 16 vCPUs (Intel Xeon).", "Our DFT code, r²SCAN+U+rVV10 single point with band energies (10 atoms, 16 k-points, bands at 6 k-points, spin-polarised): 17 s on 4 vCPUs (Intel Xeon).", "Our DFT code, r²SCAN+U+rVV10+SOC single point with band energies, 2 runs (10 atoms, 16 k-points): 11 s (bands at 6 k-points) and 26 s (with a search for the band edges over many further k-points) on 16 vCPUs (Intel Xeon).", "Together these used 28 vCPU-minutes."]}}